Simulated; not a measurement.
{"formula": "Cs4IrH6", "space_group": "R-3c", "property": "Mössbauer parameters", "of": {"nucleus": "193Ir"}, "method": {"name": "r²SCAN+rVV10", "program": "dft", "known_error": "These runs use's own PAW data, which differ from the ground state's."}, "notes": ["Spin–orbit coupling is left out, which can move the gradients at and beside Ir. In our tests it moved some heavy elements' by next to nothing, and Bi's in Bi₂Se₃ by over half.", "The line was fitted to shifts from −2.26 to +0.26 mm/s, so one outside that range may be further off."], "caution": "Some of these results are doubtful; see the notes after them.", "values": {"sites": {"Ir": {"isomer_shift_mm_per_s": 0.34, "quadrupole_splitting_mm_per_s": -0.02}}}, "structure": {"cell": {"a": 11.852, "c": 14.909}, "sites": [["Cs", "6a", 0, 0, 0.25], ["Cs", "18e", 0.433, 0, 0.25], ["Ir", "6b", 0, 0, 0], ["H", "36f", 0.0373, 0.1305, 0.4346]], "relaxed_in": "r²SCAN+rVV10", "starting_structure": "a calculated one from the Alexandria database"}, "ground_state": {"method": "r²SCAN+rVV10", "program": "dft", "energy_above_hull_meV_per_atom": 60, "magnetic_order": "none"}, "notes_on_the_results": {"notes": ["The parameters are for atoms at rest. Velocities are for the γ ray of 73 keV. The splitting has the sign of eQVzz, for the ground level's tabulated quadrupole moment Q of +751 mb (Stone, IAEA, INDC(NDS)-0833, 2021).", "At Ir, a coarser mesh of k-points changes the quadrupole splitting by 0.01 mm/s.", "So its gradient, in 10²¹ V/m², isn't given as a value: Vzz = −0.099 along c and η = 0.", "By Löwdin's projections in the DFT code, Ir's d orbitals hold 7.97 electrons, and dxy + dx²−y² − (dxz + dyz)/2 − dz² is 0.00, with z along the axis of Vzz. These counts move charge from anions to cations, so they compare only between sites with like neighbours, and to about 0.03 electron. A positive imbalance makes Vzz more positive, but uneven p orbitals, which aren't counted, often outweigh it.", "The isomer shift is against Ir metal, from the density at the nucleus by a straight line that is fitted to the measured shifts of 7 sites. So few sites make the known error itself unsure, and five of them are complex ions, which we calculated in salts of our own choice.", "The remaining notes are on the crystal's structure and ground state.", "The ground state's Fermi level lies about 1.1 eV above a gap of about 1.0 eV, with 2 electrons between them for every 22 atoms."]}, "run_times": {"this_property": ["r²SCAN+rVV10 single point with electric field gradients (22 atoms, 500 k-points): 2.4 min on 4 vCPUs (Intel Xeon).", "r²SCAN+rVV10 single point with electric field gradients on a coarser k-mesh as a check (22 atoms, 175 k-points): 51 s on 4 vCPUs (Intel Xeon).", "r²SCAN+rVV10 single point (22 atoms, 175 k-points): 23 s on 16 vCPUs (Intel Xeon).", "Together these used 19 vCPU-minutes."]}}